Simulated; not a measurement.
{"formula": "C20H20Cl2CoN4O10", "space_group": "P-1", "property": "magnetic ordering temperature, exchange couplings and magnons", "method": {"name": "r²SCAN+rVV10 fit to collinear orders' energies, with a classical Monte Carlo", "program": "The DFT code and UppASD 6.0.2", "known_error": "On insulators in our tests, it came within a quarter of the measured ordering temperature for 8 of 17, and was mostly too high."}, "notes": ["These values belong to the calculated collinear order, which may well not be the real one, and another order would have others.", "The couplings are from the energies of collinear orders, with the relaxed crystal held. 12 runs were made, in cells of up to 114 atoms. The k-meshes have 12 points.", "The Curie–Weiss temperature is much rougher than an ordering temperature, and can have the wrong sign where couplings compete.", "With the same couplings, quantum spins S would have mean-field and Curie–Weiss temperatures (S + 1)/S times as large as these classical ones.", "The remaining notes are on the crystal's structure and ground state.", "Without a U, the gap in r²SCAN+rVV10 of a compound with moments on an open d shell can be several times too narrow.", "r²SCAN+rVV10 can choose the wrong magnetic order, or give one to a crystal that really has none."], "caution": "Some of these results are doubtful; see the notes after them.", "values": {"curie_temperature_K": null}, "structure": {"cell": {"a": 7.339, "b": 8.563, "c": 9.946, "alpha": 106.79, "beta": 94.82, "gamma": 107.31}, "sites": [["N", "2i", 0.0973, 0.7166, 0.2459], ["N", "2i", 0.1778, 0.191, 0.187], ["H", "2i", 0.0918, 0.0348, 0.3091], ["H", "2i", 0.129, 0.7957, 0.1142], ["H", "2i", 0.1251, 0.4904, 0.8969], ["H", "2i", 0.2014, 0.6512, 0.7298], ["H", "2i", 0.2543, 0.7718, 0.5875], ["H", "2i", 0.2597, 0.8472, 0.0021], ["H", "2i", 0.281, 0.3683, 0.0844], ["H", "2i", 0.3139, 0.9098, 0.4046], ["H", "2i", 0.3114, 0.2391, 0.5306], ["H", "2i", 0.4928, 0.4104, 0.7057], ["Co", "1a", 0, 0, 0], ["C", "2i", 0.0196, 0.5451, 0.4469], ["C", "2i", 0.0436, 0.4367, 0.7882], ["C", "2i", 0.0867, 0.5264, 0.6928], ["C", "2i", 0.1656, 0.7064, 0.4819], ["C", "2i", 0.1887, 0.1587, 0.3108], ["C", "2i", 0.1994, 0.7859, 0.3793], ["C", "2i", 0.2927, 0.3447, 0.1854], ["C", "2i", 0.3128, 0.2752, 0.435], ["C", "2i", 0.4213, 0.4683, 0.3047], ["C", "2i", 0.4339, 0.4355, 0.4345], ["O", "2i", 0.1319, 0.8326, 0.0257], ["O", "2i", 0.1872, 0.1117, 0.8697], ["O", "2i", 0.3701, 0.1073, 0.6863], ["O", "2i", 0.4026, 0.9493, 0.8415], ["O", "2i", 0.4728, 0.7433, 0.0722], ["Cl", "2i", 0.3746, 0.1062, 0.8313]], "relaxed_in": "r²SCAN+rVV10", "starting_structure": "a measured one from the Crystallography Open Database"}, "ground_state": {"method": "r²SCAN+rVV10", "program": "dft", "energy_above_hull_meV_per_atom": 506, "magnetic_order": "ferromagnetic", "kind_of_order_is_decided_in_this_method": false}, "notes_on_the_results": {"notes": ["The fit is too poor for any of the figures below to be given as a value. Such a misfit comes from couplings of more than two spins, from orbitals that are filled differently in different orders, or from longer couplings than could be fitted.", "They are fitted to E = −Σ J e·e over pairs of unit vectors, so a positive J favours parallel spins. There are 3 couplings, out to 9.9 Å, which take in those of longer bonds. Of the couplings, 2 are too small to tell from none, and taken as none. The fit misses the energies by 0.05 meV per spin, where those energies span 0.11 meV per spin. The spins are Co 3.0 μB, by the orders' net moments.", "The chief couplings in meV, each with the first atom's number of such neighbours: Co–Co −0.02 (2 at 7.34 Å).", "All of one atom's couplings add up to: Co −0.04 meV.", "Cooled in UppASD, the model ends in a spiral or canted state, 0.04 meV per spin below this order. In that state the Co–Co pairs at 7.34 Å that are parallel in this order have a mean cosine of −1.00. The gain is under twice what the fit misses its own energies by, so it doesn't show which state is really lower.", "In a classical Monte Carlo (UppASD) it is disordered even at a twenty-fifth of the 0.17 K of mean field, so no ordering temperature or magnons are given. Its couplings of over a twentieth of the strongest join the spins only into chains. The Curie–Weiss temperature is −0.17 K.", "The remaining notes are on the crystal's structure and ground state.", "The magnetic order is undecided, since the lowest states are too close to rank with confidence. The spins lie 7.3 Å or more apart and hardly couple, so they would be paramagnetic at all but the lowest temperatures."]}, "run_times": {"this_property": ["r²SCAN+rVV10 single point, 12 runs (114 atoms, 12 k-points, spin-polarised): 30 to 66 s each on 16 vCPUs (AMD EPYC), summing to 8.7 min.", "UppASD, classical Heisenberg Monte Carlo temperature scan with the model's ground state (1 spin and 1 coupling per cell, supercells of some thousands of spins): 8 s on 16 vCPUs (Intel Xeon).", "Together these used 2.4 vCPU-hours."]}}